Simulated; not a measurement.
{"formula": "Mg15Zn", "space_group": "P-6m2", "property": "plasma frequency and Fermi velocity", "method": {"name": "r²SCAN", "program": "The DFT code and BoltzTraP2 26.3.1", "known_error": "In our tests on 28 metals, its plasma frequencies missed the measured ones by 13% in the median and were mostly too high, most of all in the magnets Fe and FeSn, at 1.7 and 2.6 times the measured."}, "notes": ["BoltzTraP2 interpolated the bands from 6289 irreducible k-points. The sums over the Fermi surface are at 300 K, without spin–orbit coupling. The plasma frequency is Drude's, unscreened. All electrons are taken to have one mean free path λ, which isn't calculated. Correlations that make electrons heavier are left out."], "structure": {"cell": {"a": 6.307, "c": 10.168}, "sites": [["Mg", "1a", 0, 0, 0], ["Mg", "2h", "1/3", "2/3", 0.2479], ["Mg", "3j", 0.5013, 0.4987, 0], ["Mg", "3k", 0.4982, 0.5018, 0.5], ["Mg", "6n", 0.8354, 0.1646, 0.2566], ["Zn", "1b", 0, 0, 0.5]], "relaxed_in": "r²SCAN", "starting_structure": "a calculated one from the Materials Project"}, "values": {"plasma_frequency_eV": 6.2, "rms_fermi_velocity_1e5_m_per_s": 9.38, "resistivity_times_mean_free_path_1e-16_ohm_m2": 12.7, "lowest_plasma_frequency_eV": 6.19, "highest_plasma_frequency_eV": 6.22, "resistivity_times_mean_free_path_along_best_axis_1e-16_ohm_m2": 12.5, "resistivity_times_mean_free_path_along_worst_axis_1e-16_ohm_m2": 13.1}, "ground_state": {"method": "r²SCAN", "program": "dft", "energy_above_hull_meV_per_atom": 19, "magnetic_order": "none"}, "notes_on_the_results": {"notes": ["The plasma frequency is 6.19 eV in the ab plane and 6.22 along c, with a root mean square of 6.20. On their own k-mesh, these sums have 0.37 states per eV and atom at the Fermi level.", "The resistivity times λ is 12.5 × 10⁻¹⁶ Ω m² in the ab plane and 13.1 along c, with a harmonic mean of 12.7."]}, "run_times": {"this_property": ["r²SCAN single point with band energies, 17 runs (16 atoms, 196 k-points): from 10 s (bands at 30 k-points) to 1.9 min (bands at 1,572 k-points) on 16 vCPUs (AMD EPYC), summing to 16 min.", "BoltzTraP2, band interpolation and Boltzmann transport, 6 runs (16 atoms): from 10 s (12 bands, 30 irreducible k-points) to 56 s (12 bands, 2,366 irreducible k-points) on 4 vCPUs (Intel Xeon), summing to 2.1 min.", "BoltzTraP2, band interpolation and Boltzmann transport (16 atoms, 12 bands, 6,289 irreducible k-points): 4.5 min on 32 vCPUs (AMD EPYC).", "Together these used 6.9 vCPU-hours."]}}